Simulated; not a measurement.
{"step": "SiHF2* → SiHF* + F*", "face": "hexagonal MoSi₂(10-11)", "about": "Part of a network of reactions for the thermal atomic layer deposition of MoSi2 on itself. The slab was cut from the crystal at rev-vdW-DF2's lattice (a = 4.612, c = 6.600 Å), and is 6.8 Å thick, with its lowest 45% of atoms held and Si outermost. In rev-vdW-DF2 it had the lowest surface energy, by only 0.7%, of 24 endings of 6 low-index faces that aren't polar, each in its smallest cell, at chemical potentials midway between those of the film's equilibria with its two neighbouring solids. In rev-vdW-DF2's tests of this slab with Cl, CO and an adatom, a finer k-mesh than the energies' moved an energy of adsorption by up to 0.02 eV (1.5%), a wider cell (where the site was the same) by 0.02 eV (1.3%), and more held layers by 0.03 eV (2.0%), where the percentages are of those energies' mean size. The solid MoSi2 of a cycle's reactions is the usual form, against which this one's static energy is +0.028 eV an atom in rev-vdW-DF2. The film is taken to be this form of the crystal, though it may grow in another, or be amorphous.", "method": "Plane-wave PAW DFT in our DFT code. rev-vdW-DF2 made the structures and vibrations, from starts that learned potentials proposed, and r²SCAN+rVV10, optB88-vdW and RPBE are single points on those structures. optB88-vdW is close kin to rev-vdW-DF2, so their agreement shows little, and RPBE has no dispersion, so it binds large fragments too weakly. A star marks what is adsorbed. Each fragment is alone in its cell on a clean face, where a film that grows is crowded and rough. Energies are electronic, with no zero-point energy unless they say so. The slab is Mo18Si42, with its lowest 27 atoms held, in a cell of 1.07 nm² by 22.5 Å, with a dipole correction. Its k-mesh is 2×2 shifted for structures and 3×3 for energies, which are extrapolated from a Gaussian smearing of 0.2 eV. Each energy had a search for lower electronic states. rev-vdW-DF2's also tested for a magnet, and the other methods have spin only where it found one. Wavenumbers are with the slab held still, so by the reduced mass the stretch of a bond to one of its atoms is too low, by up to about half where that atom is much the lighter. Reactants and products are each at their lowest found, and apart, from runs that aren't among those timed here. Atoms count as bonded within 1.22 times the sum of their covalent radii plus 0.1 Å, and hollows of different stacking aren't told apart.", "search": "The learned potential PET-MAD began 18 scans and 40 guesses with the bonds half made, and refined the lowest, which it also tried at 24 other places. Another learned potential climbed from 32 copies of the lowest tops. DFT tried 2 of the lowest paths, and a lower one may exist. Moves between sites and conformers are taken to be faster than the step. One calculator jumped between all these structures, which is the likely cause of any warning on its trajectory's energy.", "known_errors": ["Against 15 barriers of small molecules on Ru, Rh, Ir and NiAl, derived from measurements (three are those of functionals that match molecular beams, one of them RPBE), the mean absolute error was 0.41 eV (46% of the mean size) in rev-vdW-DF2, 0.50 (55%) in r²SCAN+rVV10, 0.35 (39%) in optB88-vdW and 0.16 (18%) in RPBE. On average rev-vdW-DF2 put the 7 from the gas 0.56 eV (77%) too low, the 5 splittings on the surface 0.29 eV (31%) too low and the 3 recombinations 0.28 eV (22%) too high. In rev-vdW-DF2, 29 differences between them of over 0.2 eV (0.87 on average) were 58% off, and 86% had the right sign. So rev-vdW-DF2 missed our pass mark (0.2 eV and 25%, with differences under 50% off and 85% right in sign). RPBE met it. Trends between faces are barely tested. No measured case had a halogen, a precursor or a large ligand, or was on Mo or a silicide.", "A random 162 steps were searched again on PET-MAD alone, about three times as hard and from another seed. In rev-vdW-DF2 its top was over 0.1 eV lower (about 14% of a typical barrier) in 24, and that much higher in 11. Only 10 of the lower ones were converged saddles that lead to the products, and those were at most 0.5 eV lower.", "As a test of the program alone, VASP made r²SCAN+rVV10 single points on the same structures for 1099 steps of smaller fragments without spin. Its barriers differed from our DFT code's by a mean 0.004 eV (0.6% of their mean size), and by at most 0.03."], "outcome": "The top is a saddle that was converged on DFT's forces, with a negative curvature along its mode. DFT relaxations from its two sides gave the structures before and after it. Those could stop at 0.05 eV/Å, so either may be a shelf and no true minimum.", "top_above_the_reactants_eV": {"rev-vdW-DF2": 0.05, "r²SCAN+rVV10": 0.14, "optB88-vdW": 0.01, "RPBE": -0.09, "range": "0.23 eV, of values near zero (0.13 eV without RPBE)"}, "reaction_energy_eV": {"rev-vdW-DF2": -0.12, "r²SCAN+rVV10": -0.07, "optB88-vdW": -0.2, "RPBE": -0.28, "range": "0.21 eV, 125% of their mean size (0.13 eV without RPBE)", "signs": "agree"}, "rates": {"about": "By transition-state theory, at kT/h over the highest in free energy of the top and the two sides, with no tunnelling, diffusion or count of equivalent paths. Where two fragments meet, a constant is per site, and is to be multiplied by both coverages. The adsorbate's atoms vibrate harmonically on a rigid slab, with imaginary modes and those under 50 cm⁻¹ raised to that, which understates the entropy of what is loosely bound.", "°C": [200, 300, 400], "forward": {"rev-vdW-DF2_zero_point_change_to_the_top_eV": 0.01, "rev-vdW-DF2_prefactor_over_the_top_at_300_°C_per_s": "5.8e+12", "log10_rate_constant_per_s": {"rev-vdW-DF2": [12.1, 12.2, 12.3], "r²SCAN+rVV10": [11.2, 11.5, 11.7], "optB88-vdW": [12.6, 12.6, 12.7], "RPBE": [13.0, 13.1, 13.1], "range": [1.8, 1.6, 1.4], "range_without_RPBE": [1.4, 1.1, 1.0]}}, "backward": {"rev-vdW-DF2_zero_point_change_to_the_top_eV": 0.01, "rev-vdW-DF2_prefactor_over_the_top_at_300_°C_per_s": "1.8e+12", "log10_rate_constant_per_s": {"rev-vdW-DF2": [10.2, 10.6, 10.8], "r²SCAN+rVV10": [9.9, 10.3, 10.6], "optB88-vdW": [9.9, 10.3, 10.6], "RPBE": [9.5, 10.1, 10.5], "range": [0.7, 0.5, 0.3], "range_without_RPBE": [0.3, 0.3, 0.2]}}}, "in_rev-vdW-DF2": {"apart": {"SiHF2*": "Si to 2 Mo and 1 Si; H to 1 Mo", "F*": "F to 1 Si", "SiHF*": "Si to 1 Mo and 1 Si"}, "along_the_path": {"before": {"eV_against_the_top_on_the_structures_mesh": 0.0, "parting_Si2–F4_Å": 1.67, "bonded": "Si to 1 Mo and 1 Si"}, "top": {"eV_against_the_top_on_the_structures_mesh": 0.0, "parting_Si2–F4_Å": 1.71, "bonded": "Si to 1 Mo and 2 Si; F to 1 Si"}, "after": {"eV_against_the_top_on_the_structures_mesh": -0.3, "parting_Si2–F4_Å": 3.11, "bonded": "Si to 1 Mo and 1 Si; F to 1 Si"}}, "at_the_top": {"bonds_to_the_slab_Å": {"Si2–Mo(s)": [2.55], "Si2–Si(s)": [2.84, 2.89], "F4–Si(s)": [2.28]}, "own_bonds_Å": {"F1–Si2": 1.62, "Si2–H3": 1.5, "Si2–F4": 1.71}, "bader_charge_e": -0.33, "bader_charges_e": {"F1": -0.86, "Si2": 2.06, "H3": -0.66, "F4": -0.87}, "work_function_eV": {"clean": 5.07, "with_it": 5.44}, "d_band_centre_of_the_bonded_atoms_when_clean_eV": -0.1, "largest_move_of_a_slab_atom_Å": 0.11, "wavenumbers_cm-1": "30i 66 108 142 170 291 315 600 777 820 829 2104", "structure_Å": "F1 0.00 0.00 2.42; Si2 0.61 -0.98 1.28; H3 0.41 -2.36 1.81; F4 2.28 -0.81 1.61; Mo(s) 0.27 -0.32 -1.16; Si(s) 2.71 -1.01 -0.62; Si(s) -1.89 -1.64 -0.02"}}, "notes": ["In RPBE the top lies below the reactants or the products, so the barrier is only the rise to the higher of those."], "doubts": ["Some of these results are doubtful; see the notes after them."], "notes_on_the_results": {"doubts": ["SiHF2* moves an atom of the slab by 0.97 Å, so it doesn't simply lie on the face as that was cut.", "SiHF2* has a pose 0.25 eV lower in rev-vdW-DF2 that counts as broken, though its Si–H distance is only 2.18 Å, so its energy depends on where a bond is taken to end."]}, "run_times": ["a search for a fragment's poses with the learned potential PET-MAD (64 atoms): 382 s on 16 vCPUs (Intel Xeon).", "a search for a step's saddles with the learned potential PET-MAD (64 atoms): 791 s on 16 vCPUs (Intel Xeon).", "rev-vdW-DF2 search for a saddle and its ends in our DFT code, with the learned potential PET-MAD choosing the steps, 2 runs (64 atoms): 199 to 514 s each on 16 vCPUs (AMD EPYC).", "rev-vdW-DF2 relaxation of a slab in our DFT code (60 atoms): 35 s on 16 vCPUs (Intel Xeon).", "rev-vdW-DF2 single point on a slab in our DFT code, with a search for lower electronic states, 3 runs (60 to 64 atoms): 17 to 202 s each on 16 vCPUs (AMD EPYC).", "r²SCAN+rVV10 single point on a slab in our DFT code, with a search for lower electronic states, 2 runs (60 to 64 atoms): 61 to 158 s each on 16 vCPUs (AMD EPYC, Intel Xeon).", "optB88-vdW single point on a slab in our DFT code, with a search for lower electronic states, 2 runs (60 to 64 atoms): 23 to 101 s each on 16 vCPUs (AMD EPYC, Intel Xeon).", "RPBE single point on a slab in our DFT code, with a search for lower electronic states, 2 runs (60 to 64 atoms): 34 to 51 s each on 16 vCPUs (Intel Xeon).", "searches for saddles and their ends with a learned potential, and not DFT (64 atoms): 18 s on one shared H100.", "rev-vdW-DF2 force constants of an adsorbate by finite differences in our DFT code (64 atoms): 230 s on 16 vCPUs (Intel Xeon)."]}